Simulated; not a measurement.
{"material": "amorphous Ca₀.₉Mg₀.₁O₁ on Ga₂AsSb", "family": "amorphous insulators on silicon, germanium and other cubic channels", "design": {"channel": "Ga2AsSb", "host": "Ca", "guest": "Mg", "share": 0.1, "nitrogen": 0}, "what": "one periodic stack of amorphous Ca₀.₉Mg₀.₁O₁ and Ga₂AsSb(001), with two interfaces", "formula": "Ca71Ga48Mg8As20O91Sb20", "method": "A stack is periodic, with two abrupt interfaces on Ga₂AsSb(001), and has no native oxide, interlayer, hydrogen or fixed charge. Both of the channel's faces end in Ga. The insulator has just enough extra anions to take the electrons of the faces' cut bonds. The channel is an unstrained, ordered cell of eight atoms, and not a random alloy. The insulator was melted and quenched between the faces by the learned potential PET-MAD, with every mass set to 25 u, under restraints that keep the channel whole, its back bonds free of anions, the anions apart and the film unpolarised. Then r²SCAN relaxed it for up to about eight steps at one k-point, with the channel's inner planes held, and lined up the two sides by the potentials at their atoms. The insulator's edges are medians over 6 cells of the glass alone, which PET-MAD quenched and r²SCAN relaxed. They are from PBE0 with 1/ε∞ of exact exchange, in one snapshot of PET-MAD's zero-point and 300 K vibrations. The channel's edges are HSE06's at r²SCAN's lattice, with the valence edge raised as spin–orbit coupling raises r²SCAN's. The code is our DFT code, but for the channel's lattice and spin–orbit shift and the glass's ε∞, which are VASP's.", "check_against_measurements": {"summary": "This method failed its check, against internal photoemission from one group on 12 channels and photoemission from seven groups on silicon. Between channels, a change in the insulator's conduction edge over the channel's valence edge was 0.68 eV off (root mean square), where 0.5 was allowed and predicting no change gives 0.70. A change of insulator was 0.69 eV off for electrons, against 0.64, and 0.87 for holes, against 0.92. Without silica, both were about twice as far off as predicting no change. Against internal photoemission, the conduction edges of insulators other than silica lay 0.5 eV too low on silicon, on average, and 0.5 eV too high on germanium. Barriers for holes were 0.7 eV too high on average, and Al₂O₃'s and HfO₂'s on silicon 0.9 to 2.3 eV too high. Nine of the alloy channels weren't compared, SiGe among them. The channel's gap, which the barrier for electrons subtracts, is unchecked, as are the density, the permittivity and the bonds.", "properties": {}}, "caveats": ["The potential feels no long-range field, and it sets where the ions near the interface end up, and so the interface's dipole. Melting eight pairs again in r²SCAN moved their mean barriers by up to 0.7 eV, and the standard errors leave that out.", "A stack has a gap if r²SCAN gives it over 0.3 eV at its one k-point. The others are averaged in, and the mean is unsound if they are the majority.", "By our own rule, a cell is partly crystallised if its cations' strongest Bragg peak is over half a perfect crystal's. Glassy ones have 0.15 to 0.4 of it, and some lie between.", "The hybrid's gaps of these glasses can miss those of real films by about 2 eV either way. Silica's is 9.9 eV against a measured 8.9 (Afanas'ev and Stesmans, 2000)."], "this_stack": {"electron_barrier_ev": 1.088, "hole_barrier_ev": 3.318, "r2scan_gap_at_one_k_point_ev": 1.281}, "mean_of_all_stacks": {"electron_barrier_ev": 1.734, "hole_barrier_ev": 2.673, "percent_with_a_gap": 100.0}, "partly_crystallised": false, "strongest_bragg_peak_of_the_cations": 0.15, "mean_atom_of_the_channel_faces": {"bonds_to_insulator_anions": 2.0, "bonds_to_insulator_cations": 0.125, "bonds_along_the_face": 0.0, "share_with_under_four_bonds": 0.0}, "largest_force_left_ev_angstrom": 0.321, "quench_ps": 13.8, "structure_from_learned_potential": {"lattice_angstrom": [[11.814, 0.0, 0.0], [0.0, 11.814, 0.0], [0.0, 0.0, 43.654]], "sites_fractional": [["Ga", 0.0393, 0.0084, 0.3377], ["Ga", 0.2248, 0.2385, 0.338], ["Ga", 0.9994, 0.4749, 0.3386], ["Ga", 0.2774, 0.8053, 0.3408], ["Ga", 0.5054, 0.9702, 0.3393], ["Ga", 0.7861, 0.2787, 0.3398], ["Ga", 0.5284, 0.5386, 0.3425], ["Ga", 0.7271, 0.7422, 0.3337], ["As", 0.1268, 0.3718, 0.303], ["Sb", 0.3863, 0.1273, 0.3088], ["As", 0.14, 0.8831, 0.3027], ["Sb", 0.3718, 0.6332, 0.3077], ["As", 0.6337, 0.3854, 0.3092], ["Sb", 0.8779, 0.1198, 0.3049], ["As", 0.6213, 0.8714, 0.3003], ["Sb", 0.8827, 0.6232, 0.305], ["Ga", 0.0093, 0.2471, 0.2703], ["Ga", 0.2518, 0.0121, 0.2705], ["Ga", 0.0141, 0.7519, 0.2711], ["Ga", 0.2447, 0.5037, 0.2717], ["Ga", 0.5163, 0.2571, 0.2736], ["Ga", 0.7413, 0.0016, 0.2699], ["Ga", 0.5037, 0.7433, 0.2697], ["Ga", 0.7425, 0.5022, 0.2715], ["As", 0.125, 0.125, 0.2368], ["Sb", 0.375, 0.375, 0.2368], ["As", 0.125, 0.625, 0.2368], ["Sb", 0.375, 0.875, 0.2368], ["As", 0.625, 0.125, 0.2368], ["Sb", 0.875, 0.375, 0.2368], ["As", 0.625, 0.625, 0.2368], ["Sb", 0.875, 0.875, 0.2368], ["Ga", 0.0087, 0.0, 0.203], ["Ga", 0.2413, 0.25, 0.203], ["Ga", 0.0087, 0.5, 0.203], ["Ga", 0.2413, 0.75, 0.203], ["Ga", 0.5087, 0.0, 0.203], ["Ga", 0.7413, 0.25, 0.203], ["Ga", 0.5087, 0.5, 0.203], ["Ga", 0.7413, 0.75, 0.203], ["As", 0.125, 0.375, 0.1691], ["Sb", 0.375, 0.125, 0.1691], ["As", 0.125, 0.875, 0.1691], ["Sb", 0.375, 0.625, 0.1691], ["As", 0.625, 0.375, 0.1691], ["Sb", 0.875, 0.125, 0.1691], ["As", 0.625, 0.875, 0.1691], ["Sb", 0.875, 0.625, 0.1691], ["Ga", 0.0087, 0.25, 0.1353], ["Ga", 0.2413, 0.0, 0.1353], ["Ga", 0.0087, 0.75, 0.1353], ["Ga", 0.2413, 0.5, 0.1353], ["Ga", 0.5087, 0.25, 0.1353], ["Ga", 0.7413, 0.0, 0.1353], ["Ga", 0.5087, 0.75, 0.1353], ["Ga", 0.7413, 0.5, 0.1353], ["As", 0.125, 0.125, 0.1015], ["Sb", 0.375, 0.375, 0.1015], ["As", 0.125, 0.625, 0.1015], ["Sb", 0.375, 0.875, 0.1015], ["As", 0.625, 0.125, 0.1015], ["Sb", 0.875, 0.375, 0.1015], ["As", 0.625, 0.625, 0.1015], ["Sb", 0.875, 0.875, 0.1015], ["Ga", 0.0026, 0.0087, 0.0671], ["Ga", 0.238, 0.2489, 0.069], ["Ga", 0.0071, 0.5064, 0.0663], ["Ga", 0.2477, 0.738, 0.0673], ["Ga", 0.5184, 0.9958, 0.068], ["Ga", 0.7376, 0.2492, 0.0663], ["Ga", 0.5044, 0.5037, 0.0649], ["Ga", 0.7388, 0.7511, 0.0674], ["As", 0.1272, 0.3729, 0.0352], ["Sb", 0.3892, 0.1361, 0.0392], ["As", 0.1354, 0.8809, 0.0399], ["Sb", 0.3617, 0.6101, 0.0268], ["As", 0.6212, 0.3739, 0.0312], ["Sb", 0.862, 0.1241, 0.0292], ["As", 0.6242, 0.8681, 0.0321], ["Sb", 0.8774, 0.6423, 0.031], ["Ga", 0.9794, 0.2928, 0.0025], ["Ga", 0.2742, 0.9905, 0.0101], ["Ga", 0.0148, 0.7962, 0.0022], ["Ga", 0.2522, 0.4396, 0.992], ["Ga", 0.4868, 0.2589, 0.9967], ["Ga", 0.7712, 0.9465, 0.9938], ["Ga", 0.4694, 0.7725, 0.998], ["Ga", 0.7553, 0.4883, 0.0009], ["O", 0.1542, 0.4593, 0.9604], ["Ca", 0.8575, 0.9007, 0.5715], ["Ca", 0.1162, 0.7522, 0.4807], ["O", 0.4936, 0.6013, 0.502], ["O", 0.6379, 0.6405, 0.3563], ["Ca", 0.4965, 0.5569, 0.6419], ["Ca", 0.9115, 0.2281, 0.4611], ["Ca", 0.1011, 0.5029, 0.512], ["Ca", 0.1949, 0.0526, 0.6058], ["Ca", 0.3994, 0.2488, 0.4675], ["Ca", 0.1355, 0.5215, 0.6495], ["Ca", 0.5666, 0.5413, 0.4197], ["O", 0.9415, 0.4682, 0.736], ["Ca", 0.8389, 0.2206, 0.606], ["Ca", 0.2304, 0.8762, 0.9493], ["O", 0.6971, 0.6902, 0.5444], ["O", 0.2352, 0.6335, 0.5062], ["O", 0.9903, 0.9454, 0.3738], ["O", 0.2784, 0.0761, 0.5546], ["Ca", 0.3256, 0.7043, 0.5957], ["O", 0.9755, 0.566, 0.5503], ["Ca", 0.3475, 0.5286, 0.4715], ["Ca", 0.4174, 0.4522, 0.5383], ["O", 0.6484, 0.1784, 0.6993], ["Mg", 0.7946, 0.337, 0.4065], ["Ca", 0.8644, 0.6769, 0.5162], ["O", 0.0176, 0.9001, 0.454], ["Ca", 0.3033, 0.7152, 0.679], ["O", 0.1295, 0.3934, 0.6955], ["Ca", 0.658, 0.0074, 0.4759], ["Ca", 0.909, 0.9424, 0.4985], ["O", 0.4536, 0.5502, 0.5877], ["O", 0.6826, 0.7018, 0.4267], ["O", 0.7345, 0.485, 0.4076], ["O", 0.8099, 0.2544, 0.51], ["O", 0.3866, 0.0236, 0.6146], ["O", 0.124, 0.1265, 0.3524], ["Ca", 0.6226, 0.2384, 0.6522], ["O", 0.759, 0.2117, 0.3766], ["O", 0.6936, 0.8692, 0.597], ["Ca", 0.9577, 0.7326, 0.6682], ["O", 0.8542, 0.9061, 0.6711], ["O", 0.5665, 0.9658, 0.4349], ["O", 0.7267, 0.9077, 0.9553], ["O", 0.7643, 0.8323, 0.4842], ["O", 0.833, 0.2388, 0.655], ["O", 0.1959, 0.7752, 0.3749], ["Ca", 0.9687, 0.9568, 0.6329], ["Ca", 0.8515, 0.5696, 0.6164], ["Ca", 0.0646, 0.7125, 0.5759], ["Ca", 0.625, 0.4143, 0.5924], ["O", 0.4699, 0.3974, 0.4441], ["Ca", 0.5892, 0.701, 0.5871], ["Ca", 0.5124, 0.9641, 0.9513], ["Ca", 0.8446, 0.4185, 0.5365], ["Ca", 0.3154, 0.4305, 0.608], ["O", 0.3234, 0.5318, 0.6611], ["O", 0.909, 0.3614, 0.3553], ["O", 0.9537, 0.214, 0.7104], ["Ca", 0.0613, 0.314, 0.7408], ["Ca", 0.5965, 0.7374, 0.471], ["O", 0.9267, 0.9147, 0.986], ["Ca", 0.0091, 0.7401, 0.3713], ["O", 0.5171, 0.0454, 0.5576], ["Ca", 0.1505, 0.0367, 0.4668], ["O", 0.1497, 0.3423, 0.6276], ["O", 0.9217, 0.6635, 0.4119], ["Ca", 0.9268, 0.4771, 0.7872], ["O", 0.5257, 0.7634, 0.9596], ["Ca", 0.8158, 0.0969, 0.6922], ["O", 0.6728, 0.589, 0.6238], ["Mg", 0.4302, 0.9107, 0.6471], ["Ca", 0.6534, 0.1146, 0.4113], ["O", 0.9426, 0.7638, 0.6161], ["Ca", 0.4314, 0.1917, 0.5877], ["O", 0.241, 0.2756, 0.3794], ["Ca", 0.6251, 0.8761, 0.5393], ["O", 0.5807, 0.9831, 0.6557], ["Ca", 0.2112, 0.247, 0.5338], ["Ca", 0.6968, 0.6988, 0.9505], ["O", 0.51, 0.1541, 0.9667], ["O", 0.1723, 0.5763, 0.5994], ["O", 0.075, 0.9558, 0.9221], ["O", 0.2566, 0.9009, 0.4951], ["O", 0.2969, 0.3635, 0.4995], ["O", 0.8654, 0.6786, 0.9227], ["Ca", 0.6577, 0.3354, 0.4818], ["Ca", 0.2345, 0.0957, 0.3983], ["O", 0.0416, 0.3278, 0.5408], ["O", 0.608, 0.998, 0.3691], ["Mg", 0.0397, 0.5335, 0.7048], ["O", 0.0513, 0.0827, 0.5078], ["Ca", 0.5963, 0.0222, 0.6045], ["Ca", 0.0618, 0.5341, 0.4206], ["O", 0.2477, 0.5354, 0.4274], ["O", 0.3303, 0.3241, 0.5674], ["O", 0.9495, 0.3701, 0.4279], ["Ca", 0.3102, 0.3438, 0.6768], ["O", 0.3523, 0.9059, 0.6865], ["O", 0.9894, 0.2492, 0.9613], ["Ca", 0.9302, 0.845, 0.9354], ["O", 0.513, 0.8915, 0.4969], ["Ca", 0.9367, 0.1613, 0.5398], ["Ca", 0.4006, 0.9142, 0.4523], ["Ca", 0.3243, 0.6684, 0.3982], ["Ca", 0.4147, 0.0417, 0.515], ["O", 0.3168, 0.0915, 0.4451], ["O", 0.346, 0.9981, 0.9232], ["O", 0.4411, 0.7355, 0.4338], ["Ca", 0.6551, 0.175, 0.539], ["O", 0.1183, 0.6705, 0.6878], ["O", 0.1824, 0.2239, 0.9131], ["O", 0.2031, 0.0505, 0.9767], ["O", 0.4042, 0.8728, 0.3592], ["Ca", 0.8864, 0.5567, 0.8859], ["O", 0.1076, 0.0626, 0.6514], ["Ca", 0.2234, 0.0346, 0.6906], ["O", 0.3685, 0.8907, 0.9887], ["Ca", 0.0387, 0.2727, 0.3892], ["Ca", 0.1479, 0.9459, 0.5374], ["O", 0.844, 0.3999, 0.59], ["O", 0.4487, 0.5231, 0.3785], ["Ca", 0.0509, 0.424, 0.584], ["O", 0.361, 0.3365, 0.9807], ["Ca", 0.0444, 0.3691, 0.8429], ["O", 0.7921, 0.7952, 0.3692], ["Ca", 0.8439, 0.5369, 0.4497], ["Mg", 0.6337, 0.5595, 0.5224], ["Mg", 0.3716, 0.9452, 0.5747], ["O", 0.0478, 0.345, 0.7945], ["O", 0.9882, 0.8275, 0.5337], ["O", 0.5438, 0.1684, 0.495], ["Ca", 0.322, 0.1734, 0.9492], ["O", 0.7206, 0.5097, 0.9604], ["O", 0.34, 0.1729, 0.6961], ["Ca", 0.7988, 0.9881, 0.3682], ["Mg", 0.9786, 0.9963, 0.4173], ["Ca", 0.3779, 0.753, 0.5162], ["Mg", 0.7692, 0.6373, 0.3913], ["O", 0.0728, 0.7465, 0.9656], ["Ca", 0.8376, 0.8138, 0.436], ["Ca", 0.497, 0.0663, 0.6989], ["O", 0.6114, 0.4026, 0.5408], ["Ca", 0.9994, 0.5709, 0.957], ["O", 0.2084, 0.8665, 0.5835], ["O", 0.9983, 0.6022, 0.4775], ["O", 0.9331, 0.5358, 0.666], ["O", 0.9484, 0.0634, 0.5894], ["Mg", 0.0918, 0.3382, 0.9333], ["O", 0.7749, 0.0141, 0.5341], ["O", 0.4808, 0.3511, 0.6336], ["O", 0.7552, 0.5165, 0.4945], ["O", 0.4455, 0.8047, 0.5627], ["Ca", 0.83, 0.3543, 0.9459], ["Ca", 0.0478, 0.2444, 0.6631], ["Ca", 0.5746, 0.8316, 0.3988], ["O", 0.4374, 0.7475, 0.6375], ["Ca", 0.6998, 0.8373, 0.6476], ["Ca", 0.031, 0.0676, 0.9623], ["O", 0.6478, 0.2073, 0.5977], ["O", 0.0679, 0.1303, 0.4245], ["O", 0.8943, 0.4178, 0.9907], ["O", 0.7392, 0.2466, 0.4428], ["Ca", 0.8524, 0.3718, 0.6948], ["O", 0.9289, 0.5045, 0.8383], ["Ca", 0.3442, 0.4016, 0.4034], ["O", 0.8143, 0.0005, 0.4207], ["O", 0.9629, 0.4283, 0.9147], ["O", 0.0734, 0.5413, 0.3695], ["Ca", 0.1993, 0.0536, 0.8959]]}, "structure_after_r2scan": {"lattice_angstrom": [[11.814, 0.0, 0.0], [0.0, 11.814, 0.0], [0.0, 0.0, 43.654]], "sites_fractional": [["Ga", 0.0307, 0.003, 0.3362], ["Ga", 0.2094, 0.2381, 0.3396], ["Ga", 0.9998, 0.4769, 0.3354], ["Ga", 0.2685, 0.8066, 0.3411], ["Ga", 0.4987, 0.966, 0.3397], ["Ga", 0.7841, 0.2829, 0.3415], ["Ga", 0.5145, 0.5347, 0.3436], ["Ga", 0.7216, 0.7303, 0.3344], ["As", 0.1254, 0.3688, 0.3018], ["Sb", 0.3804, 0.129, 0.311], ["As", 0.1371, 0.8825, 0.3019], ["Sb", 0.3655, 0.6337, 0.308], ["As", 0.6281, 0.3836, 0.3107], ["Sb", 0.872, 0.1221, 0.3052], ["As", 0.6193, 0.8674, 0.3015], ["Sb", 0.8778, 0.622, 0.3035], ["Ga", 0.0066, 0.2444, 0.27], ["Ga", 0.252, 0.0132, 0.2708], ["Ga", 0.0123, 0.7509, 0.2706], ["Ga", 0.2443, 0.5028, 0.2713], ["Ga", 0.513, 0.2541, 0.2742], ["Ga", 0.7386, 0.9989, 0.2703], ["Ga", 0.5012, 0.7412, 0.2701], ["Ga", 0.7374, 0.498, 0.2715], ["As", 0.125, 0.125, 0.2368], ["Sb", 0.375, 0.375, 0.2368], ["As", 0.125, 0.625, 0.2368], ["Sb", 0.375, 0.875, 0.2368], ["As", 0.625, 0.125, 0.2368], ["Sb", 0.875, 0.375, 0.2368], ["As", 0.625, 0.625, 0.2368], ["Sb", 0.875, 0.875, 0.2368], ["Ga", 0.0087, 0.0, 0.203], ["Ga", 0.2413, 0.25, 0.203], ["Ga", 0.0087, 0.5, 0.203], ["Ga", 0.2413, 0.75, 0.203], ["Ga", 0.5087, 0.0, 0.203], ["Ga", 0.7413, 0.25, 0.203], ["Ga", 0.5087, 0.5, 0.203], ["Ga", 0.7413, 0.75, 0.203], ["As", 0.125, 0.375, 0.1691], ["Sb", 0.375, 0.125, 0.1691], ["As", 0.125, 0.875, 0.1691], ["Sb", 0.375, 0.625, 0.1691], ["As", 0.625, 0.375, 0.1691], ["Sb", 0.875, 0.125, 0.1691], ["As", 0.625, 0.875, 0.1691], ["Sb", 0.875, 0.625, 0.1691], ["Ga", 0.0087, 0.25, 0.1353], ["Ga", 0.2413, 0.0, 0.1353], ["Ga", 0.0087, 0.75, 0.1353], ["Ga", 0.2413, 0.5, 0.1353], ["Ga", 0.5087, 0.25, 0.1353], ["Ga", 0.7413, 0.0, 0.1353], ["Ga", 0.5087, 0.75, 0.1353], ["Ga", 0.7413, 0.5, 0.1353], ["As", 0.125, 0.125, 0.1015], ["Sb", 0.375, 0.375, 0.1015], ["As", 0.125, 0.625, 0.1015], ["Sb", 0.375, 0.875, 0.1015], ["As", 0.625, 0.125, 0.1015], ["Sb", 0.875, 0.375, 0.1015], ["As", 0.625, 0.625, 0.1015], ["Sb", 0.875, 0.875, 0.1015], ["Ga", 0.0025, 0.0083, 0.0672], ["Ga", 0.239, 0.2488, 0.0694], ["Ga", 0.0092, 0.504, 0.0666], ["Ga", 0.2477, 0.7375, 0.0673], ["Ga", 0.5187, 0.9959, 0.0683], ["Ga", 0.7372, 0.2493, 0.0666], ["Ga", 0.5038, 0.504, 0.0649], ["Ga", 0.7384, 0.7515, 0.0675], ["As", 0.129, 0.3714, 0.035], ["Sb", 0.3888, 0.1349, 0.0393], ["As", 0.1351, 0.8804, 0.0396], ["Sb", 0.3605, 0.6095, 0.0263], ["As", 0.6211, 0.373, 0.0319], ["Sb", 0.8615, 0.1236, 0.0296], ["As", 0.6208, 0.8666, 0.032], ["Sb", 0.8804, 0.6408, 0.032], ["Ga", 0.9818, 0.2909, 0.0024], ["Ga", 0.2746, 0.9889, 0.01], ["Ga", 0.0142, 0.7915, 0.0022], ["Ga", 0.2537, 0.4373, 0.9917], ["Ga", 0.4874, 0.2585, 0.9972], ["Ga", 0.7667, 0.9484, 0.9948], ["Ga", 0.4658, 0.7727, 0.997], ["Ga", 0.7584, 0.4872, 0.0027], ["O", 0.1549, 0.4528, 0.96], ["Ca", 0.8194, 0.9073, 0.572], ["Ca", 0.0989, 0.7086, 0.4667], ["O", 0.4656, 0.5931, 0.5017], ["O", 0.6308, 0.6293, 0.3566], ["Ca", 0.4662, 0.5554, 0.6462], ["Ca", 0.9108, 0.2054, 0.461], ["Ca", 0.0674, 0.5064, 0.5172], ["Ca", 0.1524, 0.0304, 0.6069], ["Ca", 0.3803, 0.2415, 0.4679], ["Ca", 0.1039, 0.5117, 0.6539], ["Ca", 0.5446, 0.5311, 0.4218], ["O", 0.9311, 0.4447, 0.7435], ["Ca", 0.806, 0.2171, 0.61], ["Ca", 0.224, 0.8851, 0.9487], ["O", 0.6637, 0.6788, 0.5467], ["O", 0.2067, 0.6246, 0.5048], ["O", 0.979, 0.9397, 0.3722], ["O", 0.2419, 0.068, 0.5568], ["Ca", 0.2935, 0.6915, 0.5973], ["O", 0.9437, 0.5615, 0.555], ["Ca", 0.3177, 0.5161, 0.4728], ["Ca", 0.3899, 0.4433, 0.5399], ["O", 0.6154, 0.1568, 0.7026], ["Mg", 0.7734, 0.3243, 0.4126], ["Ca", 0.8363, 0.6733, 0.5195], ["O", 0.0027, 0.8781, 0.4531], ["Ca", 0.2664, 0.706, 0.6825], ["O", 0.1061, 0.3783, 0.6991], ["Ca", 0.6353, 0.0021, 0.481], ["Ca", 0.8878, 0.9243, 0.499], ["O", 0.4314, 0.539, 0.5929], ["O", 0.6624, 0.6913, 0.4269], ["O", 0.714, 0.4717, 0.4116], ["O", 0.7768, 0.2491, 0.5198], ["O", 0.3458, 0.0073, 0.6164], ["O", 0.113, 0.1205, 0.3525], ["Ca", 0.595, 0.2304, 0.6571], ["O", 0.7728, 0.2097, 0.3792], ["O", 0.661, 0.8645, 0.5988], ["Ca", 0.9225, 0.7209, 0.6766], ["O", 0.8188, 0.8958, 0.676], ["O", 0.5578, 0.9554, 0.4372], ["O", 0.7215, 0.9182, 0.9556], ["O", 0.7452, 0.8168, 0.4845], ["O", 0.8032, 0.2296, 0.6596], ["O", 0.1846, 0.7872, 0.3756], ["Ca", 0.9268, 0.9426, 0.6368], ["Ca", 0.8124, 0.5621, 0.6261], ["Ca", 0.0258, 0.7087, 0.5817], ["Ca", 0.5821, 0.3935, 0.5948], ["O", 0.4277, 0.3942, 0.4421], ["Ca", 0.5611, 0.6919, 0.59], ["Ca", 0.5186, 0.9629, 0.952], ["Ca", 0.8091, 0.4172, 0.5428], ["Ca", 0.2867, 0.4211, 0.6121], ["O", 0.2911, 0.5221, 0.665], ["O", 0.9086, 0.3693, 0.3543], ["O", 0.9342, 0.1954, 0.714], ["Ca", 0.0494, 0.2895, 0.7451], ["Ca", 0.5746, 0.7346, 0.4709], ["O", 0.9188, 0.9059, 0.9873], ["Ca", 0.9982, 0.7363, 0.3718], ["O", 0.4812, 0.0304, 0.5603], ["Ca", 0.1308, 0.018, 0.4674], ["O", 0.1157, 0.3366, 0.6304], ["O", 0.9095, 0.6447, 0.4137], ["Ca", 0.9447, 0.4536, 0.7955], ["O", 0.5265, 0.7648, 0.9591], ["Ca", 0.7877, 0.0836, 0.6964], ["O", 0.6433, 0.6268, 0.636], ["Mg", 0.3888, 0.8981, 0.6499], ["Ca", 0.6525, 0.0957, 0.4127], ["O", 0.9167, 0.746, 0.6249], ["Ca", 0.3847, 0.1678, 0.5877], ["O", 0.2075, 0.2794, 0.3812], ["Ca", 0.5887, 0.8638, 0.5423], ["O", 0.5397, 0.9647, 0.6582], ["Ca", 0.1846, 0.2441, 0.536], ["Ca", 0.695, 0.6912, 0.9513], ["O", 0.5098, 0.1526, 0.9669], ["O", 0.1427, 0.5669, 0.6028], ["O", 0.0651, 0.9669, 0.9241], ["O", 0.2417, 0.9016, 0.4976], ["O", 0.2794, 0.3513, 0.5018], ["O", 0.8594, 0.6817, 0.9231], ["Ca", 0.6469, 0.3186, 0.4875], ["Ca", 0.2144, 0.0991, 0.4], ["O", 0.0151, 0.3224, 0.5448], ["O", 0.5993, 0.9923, 0.3704], ["Mg", 0.0185, 0.5167, 0.7111], ["O", 0.0153, 0.0756, 0.505], ["Ca", 0.5573, 0.0114, 0.6085], ["Ca", 0.0352, 0.5029, 0.4115], ["O", 0.2073, 0.5523, 0.4299], ["O", 0.3046, 0.3186, 0.5703], ["O", 0.9313, 0.3504, 0.4286], ["Ca", 0.2878, 0.3359, 0.6814], ["O", 0.314, 0.8943, 0.6901], ["O", 0.9939, 0.2442, 0.9612], ["Ca", 0.9231, 0.8473, 0.9362], ["O", 0.4895, 0.8839, 0.4985], ["Ca", 0.9137, 0.1545, 0.5415], ["Ca", 0.3865, 0.913, 0.4529], ["Ca", 0.3028, 0.671, 0.3986], ["Ca", 0.3843, 0.0324, 0.5162], ["O", 0.2962, 0.0849, 0.4464], ["O", 0.3328, 0.0124, 0.9215], ["O", 0.4204, 0.7366, 0.4338], ["Ca", 0.6243, 0.1607, 0.5434], ["O", 0.0868, 0.6576, 0.6941], ["O", 0.1502, 0.2509, 0.8976], ["O", 0.2018, 0.0539, 0.9771], ["O", 0.4002, 0.8655, 0.359], ["Ca", 0.8965, 0.5563, 0.887], ["O", 0.0721, 0.0456, 0.6534], ["Ca", 0.1857, 0.0228, 0.6933], ["O", 0.3673, 0.8923, 0.9869], ["Ca", 0.992, 0.2358, 0.3863], ["Ca", 0.1187, 0.9278, 0.5371], ["O", 0.7982, 0.4004, 0.5964], ["O", 0.4315, 0.5238, 0.3796], ["Ca", 0.0195, 0.4208, 0.588], ["O", 0.3633, 0.3353, 0.98], ["Ca", 0.0761, 0.3392, 0.851], ["O", 0.7873, 0.7794, 0.3705], ["Ca", 0.8274, 0.5275, 0.4533], ["Mg", 0.6035, 0.5514, 0.5231], ["Mg", 0.3368, 0.9287, 0.5762], ["O", 0.0574, 0.3153, 0.7995], ["O", 0.9491, 0.828, 0.5403], ["O", 0.5195, 0.1595, 0.498], ["Ca", 0.3277, 0.1695, 0.9513], ["O", 0.7185, 0.5068, 0.9625], ["O", 0.3051, 0.1593, 0.698], ["Ca", 0.7888, 0.9699, 0.3661], ["Mg", 0.9669, 0.9761, 0.4165], ["Ca", 0.349, 0.7444, 0.5156], ["Mg", 0.7528, 0.6216, 0.3927], ["O", 0.0712, 0.7485, 0.9648], ["Ca", 0.8161, 0.8013, 0.4361], ["Ca", 0.4616, 0.0498, 0.701], ["O", 0.5787, 0.3978, 0.5434], ["Ca", 0.9984, 0.5672, 0.9589], ["O", 0.1757, 0.8519, 0.5836], ["O", 0.9639, 0.5989, 0.4833], ["O", 0.9021, 0.5206, 0.6739], ["O", 0.9133, 0.0591, 0.5925], ["Mg", 0.0839, 0.3394, 0.9316], ["O", 0.7383, 0.0017, 0.5328], ["O", 0.4585, 0.3523, 0.6406], ["O", 0.7296, 0.5032, 0.4973], ["O", 0.4137, 0.7892, 0.564], ["Ca", 0.8247, 0.3519, 0.9478], ["Ca", 0.0228, 0.2308, 0.666], ["Ca", 0.5562, 0.8244, 0.3992], ["O", 0.3879, 0.7372, 0.6401], ["Ca", 0.6658, 0.8198, 0.65], ["Ca", 0.0224, 0.0623, 0.9679], ["O", 0.6142, 0.1957, 0.6013], ["O", 0.0462, 0.1146, 0.4258], ["O", 0.8956, 0.4151, 0.9915], ["O", 0.7264, 0.225, 0.4478], ["Ca", 0.8358, 0.357, 0.7014], ["O", 0.9624, 0.4834, 0.8448], ["Ca", 0.3089, 0.4114, 0.4027], ["O", 0.8043, 0.9828, 0.4182], ["O", 0.9533, 0.4348, 0.9198], ["O", 0.0734, 0.5556, 0.3646], ["Ca", 0.18, 0.0676, 0.896]]}, "definitions": "The barrier for holes is the channel's valence edge less the insulator's, and that for electrons is the insulator's conduction edge less the channel's. By our own rule, the glass's valence edge passes over one filled level for every 20 anions, which in oxides usually puts it 0.2 to 0.7 eV under the highest, and with nitrogen can put it further. Its conduction edge passes over up to as many empty levels that are spread over fewer than ten atoms.", "run_times": ["r²SCAN and HSE06 on the channel's crystal in our DFT code (8 atoms): 91 s on 16 vCPUs (AMD EPYC).", "melt, quench and vibrations of the glass with PET-MAD, 6 runs (114 atoms): 2,491 to 3,576 s each on 4 vCPUs (AMD EPYC).", "r²SCAN relaxation of the glass in our DFT code, 6 runs (114 atoms): 143 to 1,750 s each on 16 vCPUs (AMD EPYC, Intel Xeon).", "levels of the glass in our DFT code, once with HSE06 and twice with dielectric-dependent PBE0, 6 runs (114 atoms): 460 to 734 s each on 16 vCPUs (AMD EPYC, Intel Xeon).", "melt and quench of the insulator on the channel with PET-MAD, 10 runs (258 atoms): 601 to 1,507 s each on 16 vCPUs (AMD EPYC, Intel Xeon).", "r²SCAN relaxation of the stack in our DFT code, 10 runs (258 atoms): 373 to 767 s each on 16 vCPUs (AMD EPYC, Intel Xeon)."]}